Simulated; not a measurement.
{"what": "The least recoil energy that knocks N off a surface, as in sputtering and in the ion step of plasma atomic layer etching", "surface": "bare Mo(100), then modified (added N: 8 in the cell, or 10.1 per nm²)", "kick": "It's given to the N atom, along the outward normal.", "series": "Other records change the material, its ending, the modifier, its coverage, the kicked atoms or the angle.", "method": "Born–Oppenheimer molecular dynamics in plane-wave PAW DFT, with r²SCAN in VASP, a cutoff of 400 eV and no dipole correction. It has a shifted 2×2 mesh, Gaussian smearing of 0.2 eV, whose free energy it follows, and the PAW files Mo and N.", "search": "The kicked atoms are given one common velocity, and the rest start still, at 0 K. Velocity Verlet moves them on VASP's forces, with no thermostat and a time step that keeps each move under about 0.1 Å. As bonds stretch, the electrons are solved again from spin-polarised starts, and a lower state is taken. A trial near the threshold then goes back to about where that state became the lower. The energy that it still gains is added to the outward motion of the kicked atoms and their ligands. A trial ends once the leading atom has turned back, or has come clear, with whatever it carries, by 2.5 Å more than the covalent radii's sum and at least 4 Å, or by 0.8 Å less once it's over the whole slab and pulled by under 0.2 eV/Å. One that does neither in 1.6 ps or 700 steps, or that nears the slab's next image, counts as not leaving. One that is clear counts as leaving if it has energy to spare. That is its kinetic energy along the normal, less the binding that remains and the numerical drift of the total energy, of which a hot molecule, or one with atoms that weren't kicked, is charged only its rise's share. The binding comes from the slab and the fragment calculated apart, each neutral and as it stands. Kicks are tried until one that takes it off and one that doesn't lie within 6%. That assumes that a stronger kick never does less, which can fail where the atom runs into others or can take them with it. Where that seemed likely, a weaker kick was tried too.", "limits": "This is one site and one direction, and counts only the first flight. What leaves is taken to be neutral, and the electrons stay in their lowest state that was found. Their total spin is free to change, which a real flight may be too quick for, and would then cost more. There are no vibrations, which would spread the threshold, and no spin–orbit coupling, which would lower it for a heavy open-shell atom. It isn't the ion energy at which sputtering begins, since an ion passes on only part of its energy, and that has to be turned outwards.", "check_against_measurements": "Three thresholds in r²SCAN were checked against electron-beam damage. A threshold's largest part is the energy to free an atom, which was checked by 24 elements' cohesive energies, without zero-point or spin–orbit terms. In r²SCAN those are a mean of 0.36 eV (6%) off, and the differences between elements 0.51 eV (25%), of which 94% have the right sign. The three thresholds meet the marks that were set beforehand, but those differences miss theirs, of 20%, so a comparison between elemental solids is rough. Its bonds to other elements weren't checked.", "slab": "Mo₅₆N₈, over 79 Å². The slab was cut from the bulk crystal, with 7 atomic layers. The lowest 2 are held at the bulk's places. The modified layer is the lowest, in r²SCAN+rVV10 in our DFT code, of those that learned potentials proposed after 14,137 trial structures. A plasma leaves a layer that is less ordered, and often thicker. Its lattice is r²SCAN+rVV10's, from our DFT code. Its free atoms were relaxed in r²SCAN in VASP, to a largest force of 0.02 eV/Å.", "threshold_in_r²SCAN": {"eV": 7.77, "between_eV": [7.56, 7.976], "found": "as the middle of those two kicks, to within 2.7%", "the_N_leaves_just_above_it_as": "N", "ratio_to_the_frozen_removal_energy": 1.06}, "the_kicked_atoms": {"about": "In r²SCAN, before the kick. Bonds are judged by distance, up to 1.25 times the covalent radii's sum, but none is counted between a compound's cations, and only one for an H on a non-metal. Bader's charges scatter by about 0.1 e between like atoms.", "kicked_mass_Da": 14.0, "depth_of_the_N_under_the_highest_atom_Å": 0.0, "bonds_to_the_rest_Å": {"N–Mo": [2.05, 2.13, 2.2, 2.29, 2.37]}, "Bader_charges_e": {"the_kicked_N": -1.32, "mean_of_the_atoms_that_hold_it": {"Mo": 0.85}}}, "frozen_removal_energy": {"about": "The energy to take the kicked atoms far away with every atom frozen, theirs and the slab's, as single points on the r²SCAN structure. The slab and the free atoms are each neutral, and each the lowest that a few starting spins led to. The other methods start from r²SCAN's electronic states, and only rVV10 has long-range dispersion. Nothing relaxes, so it's more than a desorption energy.", "eV": {"r²SCAN": 7.36, "r²SCAN+rVV10": 7.49, "PBEsol": 8.16, "RPBE": 7.03}, "the_methods": "agree that it costs energy", "spread_eV": 1.13, "spread_%_of_r²SCAN's": 15.4, "moments_in_r²SCAN_μB": {"free N": 3, "the slab that is left": 0.0}}, "trials_in_r²SCAN": [{"kick_eV": 7.56, "outcome": "the N turned back", "after_fs": 95, "steps_calculated": 53, "highest_rise_Å": 2.71, "gained_by_changes_of_spin_state_eV": 0.04, "drift_of_the_total_energy_%_of_the_kick": 0.1}, {"kick_eV": 7.976, "outcome": "N leaves", "after_fs": 99, "steps_calculated": 50, "highest_rise_Å": 3.58, "kinetic_energy_along_the_normal_eV": 0.11, "binding_that_remains_eV": 0.1, "spare_eV": 0.04, "gained_by_changes_of_spin_state_eV": 0.01, "drift_of_the_total_energy_%_of_the_kick": -0.4}, {"kick_eV": 10.61, "outcome": "N leaves", "after_fs": 40, "steps_calculated": 40, "highest_rise_Å": 3.36, "kinetic_energy_along_the_normal_eV": 3.17, "binding_that_remains_eV": 0.14, "spare_eV": 3.0, "gained_by_changes_of_spin_state_eV": 0.01, "drift_of_the_total_energy_%_of_the_kick": 0.3}], "the_slowest_flight_that_left": {"about": "In r²SCAN, after the kick of 7.976 eV. The rise, the kinetic energy and the pull are along the normal, for the centre of mass of the kicked atoms with any ligands that hung on them, less any that have broken away. Their moment is that within the PAW spheres, which hold only part of it.", "columns": ["fs", "rise_Å", "kinetic_energy_eV", "the_cell's_potential_energy_eV", "pull_back_eV_per_Å", "moment_μB"], "rows": [[5.26, 0.54, 6.84, 1.14, 3.47, 0.0], [11.23, 1.07, 4.67, 3.25, 4.47, 0.01], [17.38, 1.5, 2.75, 5.01, 3.85, 0.67], [27.39, 2.01, 1.28, 6.26, 1.91, 1.38], [43.31, 2.56, 0.58, 6.73, 0.84, 1.65], [62.54, 3.01, 0.29, 6.93, 0.45, 1.77], [93.42, 3.51, 0.13, 7.1, 0.2, 1.85]], "hardest_pull_eV_per_Å": 4.49, "at_a_rise_of_Å": 1.24, "as_N_comes_clear": {"angle_from_the_normal_deg": 62, "kinetic_energy_of_its_sideways_motion_eV": 0.38, "kinetic_energy_of_the_slab_eV": 0.33, "largest_move_of_an_atom_of_the_slab_Å": 0.34}}, "least_energy_of_a_particle_that_could_give_the_kick": {"about": "By the kinematics of one elastic head-on collision, from the r²SCAN threshold. They hold only for one direct hit from behind the atom, as by an electron that has crossed a thin foil, and aren't thresholds for a plasma's ions.", "an_ion_eV": {"He": 11.2, "Ne": 8.03, "Ar": 10.1, "Kr": 15.8, "Xe": 22.3}, "an_electron_keV": 47.4}, "tests_of_the_method": {"The frozen removal energy in r²SCAN on a shifted 4×4 mesh": {"eV": 7.38, "difference_eV": 0.01, "difference_%": 0.2}}, "structure": {"about": "In Å, with atoms counted from 0.", "cell": [[8.893, 0.0, 0.0], [0.0, 8.893, 0.0], [0.0, 0.0, 23.8]], "symbols": ["Mo", "Mo", "Mo", "Mo", "Mo", "Mo", "Mo", "Mo", "Mo", "Mo", "Mo", "Mo", "Mo", "Mo", "Mo", "Mo", "Mo", "Mo", "Mo", "Mo", "Mo", "Mo", "Mo", "Mo", "Mo", "Mo", "Mo", "Mo", "Mo", "Mo", "Mo", "Mo", "Mo", "Mo", "Mo", "Mo", "N", "N", "N", "N", "Mo", "Mo", "Mo", "Mo", "Mo", "Mo", "Mo", "Mo", "Mo", "Mo", "Mo", "Mo", "Mo", "Mo", "Mo", "Mo", "Mo", "Mo", "Mo", "Mo", "N", "N", "N", "N"], "positions": [[0.0, 2.223, 2.0], [2.223, 4.446, 2.0], [0.0, 6.67, 2.0], [2.223, 0.0, 2.0], [4.446, 2.223, 2.0], [6.67, 4.446, 2.0], [4.446, 6.67, 2.0], [6.67, 0.0, 2.0], [0.0, 0.0, 3.572], [2.223, 2.223, 3.572], [0.0, 4.446, 3.572], [2.223, 6.67, 3.572], [4.446, 0.0, 3.572], [6.67, 2.223, 3.572], [4.446, 4.446, 3.572], [6.67, 6.67, 3.572], [0.002, 6.671, 5.15], [2.225, 0.001, 5.15], [0.002, 2.225, 5.15], [2.225, 4.448, 5.15], [-0.005, 4.448, 6.693], [2.225, 6.665, 6.693], [-0.005, 0.002, 6.693], [2.225, 2.218, 6.693], [0.002, 2.225, 8.29], [2.224, 4.447, 8.292], [0.002, 6.672, 8.29], [2.224, 0.001, 8.292], [0.003, -0.009, 9.792], [2.214, 2.226, 9.792], [0.002, 4.437, 9.791], [2.214, 6.672, 9.791], [-0.144, 6.525, 11.592], [2.392, 0.17, 11.594], [-0.144, 2.078, 11.592], [2.393, 4.615, 11.594], [0.048, 8.794, 11.841], [-2.322, 6.717, 11.842], [0.046, 4.347, 11.84], [2.124, -2.177, 11.84], [4.448, 11.118, 5.15], [6.671, 4.448, 5.15], [4.448, 6.671, 5.15], [6.671, 8.894, 5.15], [4.441, 8.894, 6.693], [6.671, 11.111, 6.693], [4.442, 4.448, 6.693], [6.671, 6.665, 6.693], [4.448, 6.671, 8.29], [6.67, 8.893, 8.292], [4.448, 11.118, 8.29], [6.67, 4.447, 8.292], [4.449, 4.437, 9.792], [6.66, 6.672, 9.792], [4.449, 8.883, 9.791], [6.66, 11.118, 9.791], [4.302, 10.971, 11.592], [6.838, 4.616, 11.594], [4.302, 6.525, 11.592], [6.839, 9.061, 11.594], [4.494, 13.24, 11.842], [2.124, 11.163, 11.841], [6.571, 2.269, 11.84], [4.492, 8.793, 11.84]], "held_atoms": [0, 1, 2, 3, 4, 5, 6, 7, 8, 9, 10, 11, 12, 13, 14, 15], "kicked_atoms": [36], "direction_of_the_kick": [0, 0, 1], "moves_of_over_0.2_Å_by_the_end_of_the_trial_at_7.976_eV": {"Mo 28": [-0.03, 0.03, 0.33], "Mo 34": [0.21, -0.01, 0.01], "N 36": [-1.41, 1.03, 3.58], "Mo 59": [0.05, -0.25, 0.05], "N 62": [0.16, -0.14, -0.02]}}, "run_times": ["r²SCAN relaxation in VASP (64 atoms): 706 s on 32 vCPUs (AMD EPYC).", "single point in VASP (r²SCAN), 6 runs (63 to 64 atoms): 284 to 1,199 s each on 32 vCPUs (AMD EPYC).", "single points of a free atom or molecule in VASP, in several spin states (r²SCAN) (1 atoms): 18 s on 16 vCPUs (AMD EPYC).", "a leg of a r²SCAN trajectory in VASP, 7 runs (64 atoms): 1,321 to 5,234 s each on 32 vCPUs (AMD EPYC, Intel Xeon).", "single points in VASP (r²SCAN, r²SCAN+rVV10, PBEsol, RPBE), 2 runs (63 to 64 atoms): 329 to 345 s each on 32 vCPUs (AMD EPYC).", "single points of a free atom or molecule in VASP, in several spin states (r²SCAN, r²SCAN+rVV10, PBEsol, RPBE) (1 atoms): 28 s on 16 vCPUs (AMD EPYC).", "r²SCAN single point in VASP, with Bader's charges by critic2 (64 atoms): 176 s on 32 vCPUs (AMD EPYC)."]}